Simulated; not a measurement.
{"formula": "HfRhGe", "space_group": "Pnma", "property": "orbital make-up of the electronic states", "method": {"name": "r²SCAN, with Löwdin's projections of the states", "program": "our DFT code", "known_error": "In our tests on 61 crystals, our DFT code and VASP agreed within 0.05 eV on a centre and 1 point on a share nine times in ten, but another choice of orbitals often changes a share by 10 to 60% of itself, and typically moves a centre by 0.1 eV, or by 0.3 for an early metal's d and 0.7 for a metal's p."}, "notes": ["Our DFT code projects the states on free atoms' orbitals, made orthogonal by Löwdin's method, and our own script averages over energy, so counts and shares are approximate.", "A shell's centre is the mean energy of the middle 80% of its filled states, over all its element's atoms, and its marks are the means around their 10% and 90% points. Its count includes its share of the bonds, so a formally empty shell has one too.", "Energies are from the Fermi level, and states are counted down to −12 eV, or −17 for Hf 5d, Ge 4s and Ge 4p. A shell may have gaps between its marks, so its centre is a mean and needn't be a level. Weight in a distant band can pull a mark far out, and the centre too.", "Densities of states are of both spins, and are converged to about 5%, except beside narrow peaks and in dips. Those at the Fermi level are averaged over about 0.1 eV, so beside a steep edge they take in its tail.", "The rest of the states lies in shells that aren't named, such as most elements' outer s, or in no orbital, as between the atoms. Most metals' empty p shells aren't projected on, so their neighbours' counts and shares take in part of that weight.", "These states are calculated without spin–orbit coupling, which would split Hf 5d."], "structure": {"cell": {"a": 6.544, "b": 3.966, "c": 7.556}, "sites": [["Hf", "4c", 0.024, 0.25, 0.1914], ["Rh", "4c", 0.1467, 0.25, 0.5671], ["Ge", "4c", 0.2637, 0.25, 0.8844]], "relaxed_in": "r²SCAN", "starting_structure": "a calculated one from the Materials Project"}, "values": {"filled_shells": {"Hf 5d": {"electrons_per_atom": 3.0, "centre_eV": -2.65, "lower_mark_eV": -7.2, "upper_mark_eV": -0.4}, "Rh 4d": {"electrons_per_atom": 8.3, "centre_eV": -3.07, "lower_mark_eV": -5.1, "upper_mark_eV": -1.3}, "Ge 4s": {"electrons_per_atom": 1.3, "centre_eV": -9.73, "lower_mark_eV": -10.7, "upper_mark_eV": -5.5}, "Ge 4p": {"electrons_per_atom": 3.0, "centre_eV": -3.78, "lower_mark_eV": -5.9, "upper_mark_eV": -1.0}}, "states_at_the_fermi_level_per_eV_per_atom": 0.64, "mean_states_per_eV_per_atom_in_ranges_from_the_fermi_level": {"−1.5 to 0 eV": 0.57, "−0.3 to 0 eV": 0.65, "0 to 0.3 eV": 0.69, "0 to 1.5 eV": 0.43}, "shares_at_the_fermi_level_percent": {"Hf 5d": 44, "Rh 4d": 36, "Ge 4p": 15, "Ge 4s": 1, "the rest": 5}, "states_at_the_fermi_level_per_eV_per_atom_of_its_element": {"Hf 5d": 0.85, "Rh 4d": 0.69, "Ge 4s": 0.013, "Ge 4p": 0.28}}, "ground_state": {"method": "r²SCAN", "program": "our DFT code", "energy_above_hull_meV_per_atom": 0, "magnetic_order": "none"}, "notes_on_the_results": {"notes": ["Within 1.5 eV of the Fermi level the density of states, per eV and atom and averaged over about 0.1 eV, is highest (0.85) at the lower end of that range. Within 1.5 eV of the Fermi level it is lowest (0.065) at +0.75 eV."]}, "run_times": {"this_property": ["Our DFT code, r²SCAN single point with density of states (12 atoms, 270 k-points, 1,530-point k-mesh for the density of states): 43 s on 16 vCPUs (AMD EPYC)."]}}